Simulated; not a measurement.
{"formula": "TaAuAl2", "space_group": "P4/mmm", "property": "electric field gradients and quadrupole couplings", "method": {"name": "r²SCAN", "program": "dft", "known_error": "These runs use's own PAW data, which differ from the ground state's."}, "notes": ["The gradients are for atoms at rest. Vzz is the tensor's principal value of largest size. A coupling is the size of eQVzz/h, for the isotope's tabulated quadrupole moment Q (Stone, IAEA, INDC(NDS)-0833, 2021).", "Spin–orbit coupling is left out, which can move the gradients at and beside Ta and Au. In our tests it moved some heavy elements' by next to nothing, and Bi's in Bi₂Se₃ by over half."], "caution": "Some of these results are doubtful; see the notes after them.", "values": {"sites": {"Ta": {"Vzz_1e21_V_per_m2": -1.96, "asymmetry": 0.0, "isotope": "181Ta", "quadrupole_coupling_size_MHz": 150, "highest_NQR_line_MHz": 32.1}, "Au": {"Vzz_1e21_V_per_m2": 29.2, "asymmetry": 0.0, "Vzz_axis": "along c", "isotope": "197Au", "quadrupole_coupling_size_MHz": 386, "highest_NQR_line_MHz": 193}, "Al": {"Vzz_1e21_V_per_m2": 3.26, "asymmetry": 0.07, "isotope": "27Al", "quadrupole_coupling_size_MHz": 11.5, "highest_NQR_line_MHz": 3.46}}}, "structure": {"cell": {"a": 4.122, "c": 3.77}, "sites": [["Ta", "1a", 0, 0, 0], ["Au", "1c", 0.5, 0.5, 0], ["Al", "2e", 0, 0.5, 0.5]], "relaxed_in": "r²SCAN", "starting_structure": "a calculated one from the Alexandria database"}, "ground_state": {"method": "r²SCAN", "program": "dft", "energy_above_hull_meV_per_atom": 99, "magnetic_order": "none"}, "notes_on_the_results": {"notes": ["By Löwdin's projections in the DFT code, Au's d orbitals hold 9.52 electrons, and dxy + dx²−y² − (dxz + dyz)/2 − dz² is −0.05, with z along the axis of Vzz. These counts move charge from anions to cations, so they compare only between sites with like neighbours, and to about 0.03 electron. A positive imbalance makes Vzz more positive, but uneven p orbitals, which aren't counted, often outweigh it.", "The gradient at Au is less sure than the known error says. Those of linear gold(I) were 11 to 38% too small, and those of square-planar gold(III) up to 1.9 mm/s off, most of all where the measured one is near zero.", "At Ta and Al, a coarser mesh of k-points may change the gradient by up to a quarter, or by 0.04 × 10²¹ V/m² where it is small."]}, "run_times": {"this_property": ["r²SCAN single point with electric field gradients (4 atoms, 15,162 k-points): 2.5 min on 4 vCPUs (Intel Xeon).", "r²SCAN single point with electric field gradients on a coarser k-mesh as a check (4 atoms, 5,880 k-points): 35 s on 4 vCPUs (Intel Xeon).", "r²SCAN single point (4 atoms, 3,072 k-points): 25 s on 4 vCPUs (Intel Xeon).", "Together these used 14 vCPU-minutes."]}}